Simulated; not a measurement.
{"formula": "AgBiOTe", "space_group": "P4/nmm", "property": "phonon spectrum", "method": {"name": "harmonic phonons by finite displacements in r²SCAN", "program": "The DFT code for the forces and phonopy 4.13 for the interpolation, with our own scripts for the force constants and sums", "known_error": "In our tests of r²SCAN on insulators without moments, the highest optical frequency at Γ, without any longitudinal shift, was typically 1.3% from the measured one (91 crystals) and the entropy at 298 K 1.2% (62), with nine in ten within about 6 and 4%, but one soft polar mode was 30% too low."}, "notes": ["The force constants are from frozen waves at 8 distinct wavevectors, on a superlattice that is at least 11 Å across.", "The LO–TO splitting is from Born charges and ε∞ found by perturbation theory with r²SCAN.", "The optical frequencies at Γ are without the shift of the longitudinal modes.", "The sums over the modes are given whether or not the crystal survives to each temperature, and leave out anharmonicity and thermal expansion.", "An instability between the calculated wavevectors could be missed, as could a weak one to a uniform strain.", "The Debye temperature is that of a Debye spectrum with the same mean frequency, and can lie far from the usual one, which rests on the sound waves.", "The dispersion's lines are in the reciprocal axes of the conventional cell, and run from Γ up to the wave that doubles the primitive cell. A point with * is interpolated, which is least sure for the lowest branches, and can make a real mode imaginary. At ζ = 0 the longitudinal modes have their shift for that direction.", "The vibrations are calculated without spin–orbit coupling, which can shift them with such heavy atoms.", "The remaining notes are on the crystal's structure and ground state.", "The ground state's two gaps alone don't show whether spin–orbit coupling has inverted the bands.", "r²SCAN puts Cu's and Ag's filled d levels too high, so such a compound's gap is typically 0.6 to 1.1 eV too narrow, and can close.", "With spin–orbit coupling a gap in r²SCAN is usually too narrow, unless the bands are inverted, so it needn't be nearer the real one than the gap without."], "values": {"has_imaginary_modes": false, "highest_frequency_cm-1": 449, "optical_frequencies_at_gamma_cm-1": [10, 10, 40, 40, 52, 52, 69, 73, 73, 76, 123, 123, 123, 125, 141, 198, 198, 332, 354, 354, 374], "highest_longitudinal_frequency_at_gamma_cm-1": 447, "frequencies_at_zone_boundary_cm-1": {"Z": [12, 12, 22, 22, 36, 36, 49, 54, 63, 63, 73, 73, 77, 120, 120, 131, 136, 151, 200, 200, 332, 354, 354, 449], "M": [39, 39, 42, 42, 58, 58, 75, 75, 85, 85, 111, 111, 122, 122, 140, 140, 144, 144, 231, 231, 276, 276, 386, 386], "A": [39, 39, 47, 47, 56, 56, 74, 74, 84, 84, 112, 112, 121, 121, 141, 141, 143, 143, 231, 231, 276, 276, 380, 380], "R": [40, 40, 51, 51, 58, 58, 60, 60, 82, 82, 93, 93, 114, 114, 121, 121, 130, 130, 296, 296, 312, 312, 338, 338], "X": [43, 43, 49, 49, 55, 55, 59, 59, 81, 81, 93, 93, 117, 117, 121, 121, 128, 128, 297, 297, 312, 312, 335, 335]}, "dispersion_cm-1": {"(ζ, 0, 0)": {"ζ = 0": [0, 0, 0, 10, 41, 41, 42, 52, 69, 73, 73, 76, 98, 123, 123, 123, 125, 141, 198, 315, 332, 354, 354, 374], "ζ = 1/8*": [6, 17, 22, 34, 42, 46, 52, 58, 70, 73, 75, 77, 101, 121, 121, 125, 126, 132, 203, 308, 340, 347, 352, 368], "ζ = 1/4*": [17, 32, 38, 45, 51, 53, 56, 70, 72, 73, 83, 89, 105, 115, 118, 119, 128, 131, 222, 302, 329, 345, 346, 358], "ζ = 3/8*": [32, 41, 46, 50, 52, 53, 59, 66, 75, 81, 86, 105, 109, 112, 118, 120, 128, 132, 257, 304, 317, 328, 339, 346], "ζ = 1/2": [43, 43, 49, 49, 55, 55, 59, 59, 81, 81, 93, 93, 117, 117, 121, 121, 128, 128, 297, 297, 312, 312, 335, 335]}, "(ζ, ζ, 0)": {"ζ = 0": [0, 0, 0, 10, 41, 41, 42, 52, 69, 73, 73, 76, 98, 123, 123, 123, 125, 141, 198, 315, 332, 354, 354, 374], "ζ = 1/8*": [16, 22, 30, 42, 45, 54, 55, 62, 69, 74, 79, 82, 98, 116, 122, 123, 129, 129, 195, 328, 328, 342, 344, 369], "ζ = 1/4": [27, 36, 40, 48, 58, 59, 69, 71, 80, 81, 97, 101, 104, 107, 121, 122, 132, 136, 194, 309, 311, 316, 346, 377], "ζ = 3/8*": [35, 43, 44, 52, 56, 58, 70, 73, 79, 85, 108, 109, 117, 121, 129, 132, 140, 142, 212, 261, 286, 294, 371, 384], "ζ = 1/2": [39, 39, 42, 42, 58, 58, 75, 75, 85, 85, 111, 111, 122, 122, 140, 140, 144, 144, 231, 231, 276, 276, 386, 386]}, "(0, 0, ζ)": {"ζ = 0": [0, 0, 0, 10, 10, 41, 41, 52, 52, 73, 73, 76, 78, 123, 123, 125, 141, 149, 198, 198, 332, 354, 354, 447], "ζ = 1/8*": [5, 5, 13, 13, 14, 40, 40, 53, 53, 73, 73, 76, 76, 122, 122, 126, 140, 150, 198, 198, 332, 354, 354, 448], "ζ = 1/4*": [9, 9, 17, 17, 27, 38, 38, 57, 57, 70, 73, 73, 77, 121, 121, 127, 139, 150, 199, 199, 332, 354, 354, 448], "ζ = 3/8*": [12, 12, 21, 21, 37, 37, 40, 61, 61, 62, 73, 73, 77, 120, 120, 130, 137, 150, 199, 199, 332, 354, 354, 449], "ζ = 1/2": [12, 12, 22, 22, 36, 36, 49, 54, 63, 63, 73, 73, 77, 120, 120, 131, 136, 151, 200, 200, 332, 354, 354, 449]}}, "density_of_states": {"bin_width_cm-1": 25, "percent_of_modes": [2, 14, 21, 11, 17, 10, 0, 1, 2, 2, 1, 3, 6, 5, 4, 1, 0, 0]}, "mean_frequency_cm-1": 139, "mean_frequency_by_element_cm-1": {"Ag": 84, "Bi": 74, "O": 306, "Te": 93}, "debye_temperature_of_the_mean_frequency_K": 267, "widest_gap_cm-1": 42, "branch_groups": [{"branches": 18, "range_cm-1": [0, 151], "kinetic_energy_percent": {"Ag": 33, "Te": 33, "Bi": 33}}, {"branches": 6, "range_cm-1": [193, 449], "kinetic_energy_percent": {"O": 98}}], "zero_point_energy_meV_per_atom": 25.9, "vibrational_free_energy_meV_per_atom": {"50 K": 24, "100 K": 17, "200 K": -11, "298 K": -50, "600 K": -212, "1000 K": -486}, "vibrational_entropy_J_per_K_mol_atoms": {"50 K": 8.7, "100 K": 19.2, "200 K": 33.3, "298 K": 42.4, "600 K": 59.4, "1000 K": 72.0}, "isochoric_heat_capacity_J_per_K_mol_atoms": {"50 K": 12.1, "100 K": 18.0, "200 K": 22.3, "298 K": 23.6, "600 K": 24.6, "1000 K": 24.8}, "isochoric_specific_heat_at_298_K_J_per_g_K": 0.205, "mean_on_site_force_constant_N_per_m": {"Ag": 52, "Bi": 95, "O": 91, "Te": 75}, "rms_displacement_along_one_axis_at_298_K_Å": {"Ag": 0.131, "Bi": 0.138, "O": 0.098, "Te": 0.105}, "rms_displacement_along_one_axis_at_0_K_Å": {"Ag": 0.047, "Bi": 0.039, "O": 0.061, "Te": 0.041}, "rms_displacement_by_axis_at_298_K_Å": {"Ag": {"c": 0.131, "perpendicular to c": 0.13}, "Bi": {"c": 0.108, "perpendicular to c": 0.15}, "O": {"c": 0.099, "perpendicular to c": 0.098}, "Te": {"c": 0.099, "perpendicular to c": 0.108}}}, "structure": {"origin_choice": 2, "cell": {"a": 4.094, "c": 10.139}, "sites": [["Ag", "2a", 0.75, 0.25, 0], ["Bi", "2c", 0.25, 0.25, 0.3823], ["O", "2b", 0.75, 0.25, 0.5], ["Te", "2c", 0.25, 0.25, 0.7968]], "relaxed_in": "r²SCAN", "starting_structure": "a calculated one, made by putting other elements into a structure from the Materials Project or the Crystallography Open Database and relaxing it with the learned potential PET-OMat"}, "ground_state": {"method": "r²SCAN", "program": "dft", "energy_above_hull_meV_per_atom": 13, "magnetic_order": "none"}, "notes_on_the_results": {"notes": ["The zone's boundary is listed only where a wave doubles the cell. The softest mode there has 97% of its kinetic energy on Bi, and moves the atoms mostly perpendicular to c. Bi moves furthest."]}, "run_times": {"this_property": ["r²SCAN single point (8 atoms, 288 k-points): 10 s on 4 vCPUs (AMD EPYC).", "r²SCAN single point, 31 runs: from 13 s (8 atoms, 288 k-points) to 2.6 min (32 atoms, 72 k-points) on 16 vCPUs, summing to 25 min.", "r²SCAN DFPT permittivity and Born charges with their ground state (8 atoms, 256 k-points, 1,280-point k-mesh for the density and further k-points of its own for the field's response): 46 s on 16 vCPUs (AMD EPYC).", "phonopy, phonon spectrum and thermal properties from given force constants (8 atoms): 2 s on 4 vCPUs (AMD EPYC).", "phonopy, phonon density of states from given force constants (8 atoms): 2 s on 4 vCPUs (AMD EPYC).", "phonopy, phonon dispersion from given force constants (8 atoms): 2 s on 4 vCPUs (AMD EPYC).", "Together these used 6.9 vCPU-hours."]}}